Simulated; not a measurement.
{"formula": "BaPtSn3", "space_group": "I4mm", "property": "phonon-limited electrical resistivity", "method": {"name": "Harmonic phonons and their coupling to the electrons by linear response in PBEsol, with spin–orbit coupling, and then the Boltzmann equation, whose result our own script scales to the converged plasma energy", "program": "dft", "known_error": "In our tests on 16 heavy metals it gave 0.6 to 1.3 times the measured resistivities, and typically 0.85 times."}, "notes": ["The mesh of phonons stands for a supercell 11 Å wide. The electrons' smearing of 0.4 eV, with which the phonons were calculated, can hide a weak charge-density wave. For the sums over the Fermi surface, the phonons and their coupling were interpolated onto a much denser mesh.", "The resistivity that is given without an axis is the inverse of the conductivity's mean over directions, the mean free path is a mean too, and the plasma energy a root mean square.", "In our tests on 19 superconductors, which were without spin–orbit coupling, λ in PBEsol missed the value inferred from experiment by a factor of 1.4 on average.", "It's in PBEsol since we don't run r²SCAN's linear response with spin–orbit coupling."], "caution": "Some of these results are doubtful; see the notes after them.", "values": {"resistivity_300K_microohm_cm": 23, "resistivity_by_axis_300K_microohm_cm": {"a": 21, "c": 28}, "resistivity_rise_300K_percent_per_K": 0.35, "resistivity_77K_microohm_cm": 4.7, "resistivity_of_8nm_wire_along_best_of_three_axes_300K_microohm_cm": 48, "current_weighted_mean_free_path_300K_nm": 11, "drude_lifetime_300K_fs": 14, "electronic_thermal_conductivity_by_wiedemann_franz_300K_W_per_m_K": 32, "plasma_energy_eV": 3.9, "plasma_energy_by_axis_eV": {"a": 4.1, "c": 3.5}, "root_mean_square_fermi_speed_1e6_m_per_s": 0.69, "states_of_both_spins_at_fermi_level_per_eV_per_atom": 0.32, "electron_phonon_coupling_lambda": 0.3, "transport_electron_phonon_coupling": 0.29, "phonon_energy_below_which_half_of_the_transport_coupling_lies_meV": 10, "phonon_energy_below_which_half_of_the_resistivity_at_77K_lies_meV": 9.5}, "structure": {"cell": {"a": 4.937, "c": 11.144}, "sites": [["Ba", "2a", 0, 0, 0], ["Pt", "2a", 0, 0, 0.3474], ["Sn", "2a", 0, 0, 0.5851], ["Sn", "4b", 0, 0.5, 0.2486]], "relaxed_in": "r²SCAN", "starting_structure": "a calculated one from the Materials Project"}, "ground_state": {"method": "r²SCAN", "program": "dft", "energy_above_hull_meV_per_atom": 0, "magnetic_order": "none"}, "notes_on_the_results": {"notes": ["The values aren't for the structure given, but for the one to which it relaxes again in PBEsol without spin–orbit coupling, where its volume is 2.7% smaller.", "In μΩ cm, the resistivity is 1207 times the transport coupling, λ_tr, over the square of the plasma energy in eV, times 0.98 for how fully 300 K excites the phonons, and times 1.00 for the rest: the current favours the states that scatter least, and the bands change within kT of the Fermi level. The rise with temperature and the value at 77 K are by Ziman's formula, which at 77 K lay 10 to 80% above the full Boltzmann equation in our tests.", "The wire is a square one along a, the best of three directions at right angles, whose walls scatter every electron diffusely. Wires in other directions may differ: in our two tests on cubic metals, they gave up to 7% more in NiAl, and about twice as much in ReO₃.", "The mean free path isn't scaled to the converged plasma energy, and its convergence with the mesh for the Fermi surface wasn't checked. With an eighth of the points on the mesh for the Fermi surface, the resistivity comes out 1% higher, and the wire's differs by 1%. The full mesh's density of states is within 3% of the converged one. The phonons' own mesh wasn't refined. The phonons were calculated directly at none of the wavevectors that would double the primitive cell, so an instability there could be missed."]}, "run_times": {"this_property": ["PBEsol single point, 2 runs (5 atoms): 6 s (75 k-points) and 16 s (800 k-points) on 4 vCPUs (Intel Xeon).", "PBEsol relaxation (5 atoms, 288 k-points, 6 steps): 16 s on 4 vCPUs (Intel Xeon).", "PBEsol+SOC DFPT electron–phonon coupling with its ground state, Boltzmann resistivity and Eliashberg equations (5 atoms, 243 k-points, 9-point q-mesh, 4,608-point fine k- and q-mesh): 75 min on 60 vCPUs (AMD EPYC).", "Together these used 75 vCPU-hours."]}}